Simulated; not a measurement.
{"formula": "Ni3Si", "space_group": "Pm-3m", "property": "dilute substitutional solute", "of": {"solute": "Mg"}, "method": {"name": "r²SCAN supercell, relaxed in a fixed cell and corrected for its strain", "program": "dft", "known_error": "In pure non-magnetic metals, plain r²SCAN missed 22 measured heats of solution by 0.13 eV on average and up to 0.5, 32 changes of volume by 0.6 Å³ and up to 3.8, with transition metals' the worst, and 18 bindings with a vacancy by 0.07 eV and up to 0.2, and all three heats at saturation were 0.3 to 0.7 eV too high; no compound was checked."}, "notes": ["One atom of Mg took the place of one of Si or Ni in a supercell of 64 atoms that repeats every 9.8 Å, and the atoms were relaxed in the fixed cell. Each of two unlike sites was calculated."], "caution": "The crystal's structure or ground state is in some doubt; see the notes after the results.", "values": {"replaces": "Si", "heat_of_solution_from_its_element_eV": -0.07, "chemical_potential_of_the_replaced_atom_for_that_heat_from_its_element_eV": -1.75, "heat_of_solution_at_saturation_eV": 0.47, "change_of_volume_Å3_per_solute_atom": 4.5}, "structure": {"cell": {"a": 3.464}, "sites": [["Ni", "3c", 0, 0.5, 0.5], ["Si", "1a", 0, 0, 0]], "relaxed_in": "r²SCAN", "starting_structure": "a calculated one from the Materials Project"}, "ground_state": {"method": "r²SCAN", "program": "dft", "energy_above_hull_meV_per_atom": 0, "magnetic_order": "none"}, "notes_on_the_results": {"notes": ["Its heat of solution on Si is −0.07 eV, counted from hcp Mg (space group P6_3/mmc), so dissolving it gives off heat. That is for the growth of the host that favours the solute most, with a chemical potential, counted from the element at 0 K, of −1.75 eV for Si, in equilibrium with elemental Ni. The heat would be 0.74 eV on Ni, in the growth that favours each. So those differences needn't be site preferences. The Mg prefers the site of Si to that of Ni by 0.97 eV where the host is grown poorest in Si, and the site of Si to that of Ni by 0.33 eV where it is poorest in Ni. At saturation the heat on Si is 0.47 eV, with chemical potentials, counted from the elements at 0 K, of −0.54 eV for Mg and −1.75 eV for Si, in equilibrium with elemental Ni and solid Mg₆Ni₁₆Si₇ from the Materials Project. The higher the heat at saturation, the less dissolves.", "With the Mg on Si, relaxing moves the nearest atoms: 12 Ni by 0.06 Å outwards. The Mg stays on the site, and as nearest neighbours has 12 Ni at 2.51 Å. By the cell's stress and the host's bulk modulus, each atom of Mg would swell the crystal by 4.5 Å³, or 43% of a mean atom's volume. For the fixed cell's strain, 0.01 eV has been taken off its energy there. The Mg itself has next to no moment. The cell has a net moment of 4.06 μB. The host's largest moments, up to 0.12 μB, are on 12 Ni at 2.4 Å and 24 Ni at 4.2 Å from the solute's site. The heat is that of this magnetic state, though a real metal may screen such moments, and the functional may overstate them.", "On Ni the Mg would change the volume by +5.7 Å³, and has 8 Ni at 2.46 Å and 4 Si at 2.58 Å.", "No site between the atoms was calculated. Each cell was relaxed again after the Mg had been pushed 0.3 Å off its place, so that no symmetry could hold it. That gained no more than 0.02 eV. A lower form may still have been missed. Zero-point motion and the entropy of vibrations are left out.", "The remaining notes are on the crystal's structure and ground state.", "Learned potentials relaxed some other structures of this formula and put them higher, and DFT didn't calculate them, so one may still be lower."]}, "run_times": {"this_property": ["Choice of a supercell: 2 s on 16 vCPUs (Intel Xeon).", "r²SCAN single point (4 atoms, 3,456 k-points): 8 s on 4 vCPUs (Intel Xeon 6975P-C).", "r²SCAN single point, 2 runs (4 atoms, 3,456 k-points): 8 to 9 s each on 4 vCPUs (AMD EPYC).", "r²SCAN single point, 4 runs (64 atoms): from 20 s (3×3×3 k-mesh, spin-polarised) to 93 s (6×6×6 k-mesh) on 16 vCPUs (AMD EPYC), summing to 4.0 min.", "r²SCAN relaxation in a fixed cell, 7 runs (64 atoms, 3×3×3 k-mesh): from 17 s (5 steps) to 3.8 min (spin-polarised, 4 steps) on 16 vCPUs (AMD EPYC), summing to 7.0 min.", "Together these used 3.0 vCPU-hours.", "Its runs, timed or not, include those on the perfect crystal, but not any shared ones behind its elements' energies and its competing phases."]}}